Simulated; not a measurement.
{"formula": "Ho5Ga3", "space_group": "P6_3/mcm", "property": "plasma frequency and Fermi velocity", "method": {"name": "r²SCAN", "program": "Our DFT code and BoltzTraP2 26.3.1", "known_error": "In our tests on 28 metals, its plasma frequencies missed the measured ones by 13% in the median and were mostly too high, most of all in the magnets Fe and FeSn, at 1.7 and 2.6 times the measured."}, "notes": ["BoltzTraP2 interpolated the bands from 330 irreducible k-points. The sums over the Fermi surface are at 300 K, without spin–orbit coupling. The plasma frequency is Drude's, unscreened. All electrons are taken to have one mean free path λ, which isn't calculated. Correlations that make electrons heavier are left out.", "These are the figures of the magnetic order that is given, and can change much with that order.", "The remaining notes are on the crystal's structure and ground state.", "A real form can lie above another if it is made at high pressure or temperature. DFT can also misrank two forms, as r²SCAN puts rutile above anatase, and hcp Co above bcc.", "Ho is calculated as trivalent, with its 4f electrons held in the core, so their moment and levels are left out. Its PAW file is pslibrary's, regenerated with an added f projector that was set by agreement with VASP."], "caution": "The crystal's structure or ground state is in some doubt; see the notes after the results.", "structure": {"cell": {"a": 8.529, "c": 6.503}, "sites": [["Ho", "4d", "1/3", "2/3", 0], ["Ho", "6g", 0.2539, 0, 0.25], ["Ga", "6g", 0.6064, 0, 0.25]], "relaxed_in": "r²SCAN", "starting_structure": "a calculated one from the Materials Project"}, "values": {"plasma_frequency_eV": 1.73, "rms_fermi_velocity_1e5_m_per_s": 1.75, "resistivity_times_mean_free_path_1e-16_ohm_m2": 32.9, "lowest_plasma_frequency_eV": 1.43, "highest_plasma_frequency_eV": 2.2, "resistivity_times_mean_free_path_along_best_axis_1e-16_ohm_m2": 20.8, "resistivity_times_mean_free_path_along_worst_axis_1e-16_ohm_m2": 46.4, "spin_polarisation_of_current_percent": 0}, "ground_state": {"method": "r²SCAN", "program": "our DFT code", "energy_above_hull_meV_per_atom": 35, "magnetic_order_without_4f_moments": "ferromagnetic", "kind_of_order_is_decided_in_this_method": false}, "notes_on_the_results": {"notes": ["The plasma frequency is 1.43 eV in the ab plane and 2.20 along c, with a root mean square of 1.73.", "The resistivity times λ is 46.4 × 10⁻¹⁶ Ω m² in the ab plane and 20.8 along c, with a harmonic mean of 32.9.", "The mean plasma frequency is 1.22 eV for the majority spin and 1.22 eV for the minority spin, which add in squares. In these sums the two spins have 0.49 and 0.46 states per eV and atom, with root-mean-square velocities of 1.72 and 1.79 × 10⁵ m/s. With one relaxation time, the current's spin polarisation is 0%.", "The remaining notes are on the crystal's structure and ground state.", "Another structure of this formula, one from the Materials Project in space group P4/ncc, lies 23 meV per atom below the crystal.", "The magnetic order is undecided, since a rougher run with opposed spins, which are slight within the atomic spheres, ended near or below parallel spins and wasn't followed up. DFT often gives a metal weak moments, outside its 4f shells, that the real one lacks, so this one's may not be real. In the real crystal, ordered 4f spins can induce such weak moments, and set their order.", "Its lanthanide's own metal may have a lower magnetic order or stacking than we have counted, which could raise the energy above the hull slightly."]}, "run_times": {"this_property": ["Our DFT code, r²SCAN single point with band energies, 7 runs (16 atoms, 288 k-points, spin-polarised): from 34 s (bands at 28 k-points) to 90 s (bands at 320 k-points) on 16 vCPUs (AMD EPYC), summing to 7.4 min.", "BoltzTraP2, band interpolation and Boltzmann transport, 4 runs (16 atoms): from 5 s (24 bands, 28 irreducible k-points) to 8 s (24 bands, 330 irreducible k-points) on 4 vCPUs (AMD EPYC), summing to 24 s.", "Together these used 2.0 vCPU-hours."]}}